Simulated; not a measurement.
{"formula": "MgFeP", "space_group": "P4/nmm", "property": "plasma frequency and Fermi velocity", "method": {"name": "r²SCAN", "program": "The DFT code and BoltzTraP2 26.3.1", "known_error": "In our tests on 28 metals, its plasma frequencies missed the measured ones by 13% in the median and were mostly too high, most of all in the magnets Fe and FeSn, at 1.7 and 2.6 times the measured."}, "notes": ["BoltzTraP2 interpolated the bands from 13936 irreducible k-points. The sums over the Fermi surface are at 300 K, without spin–orbit coupling. The plasma frequency is Drude's, unscreened. All electrons are taken to have one mean free path λ, which isn't calculated. Correlations that make electrons heavier are left out.", "These are the figures of the magnetic order that is given, and can change much with that order.", "The remaining notes are on the crystal's structure and ground state.", "r²SCAN puts the magnetic metals Cr, Fe and Co too low in energy beside many of their compounds, so one that has been made can seem unstable, most of all where that element is among its competing phases.", "In square sheets of Fe in tetrahedra, r²SCAN gives moments that are too large, and often a gap. Real crystals with such sheets are mostly metals, with smaller moments or, as in FeSe and LiFeAs, no magnetic order.", "r²SCAN can give a metal moments that are too large, or that the real one lacks, and can choose the wrong order."], "caution": "Some of these results are doubtful; see the notes after them.", "structure": {"origin_choice": 2, "cell": {"a": 3.731, "c": 6.369}, "sites": [["Mg", "2c", 0.25, 0.25, 0.34], ["Fe", "2a", 0.75, 0.25, 0], ["P", "2c", 0.25, 0.25, 0.7498]], "relaxed_in": "r²SCAN", "starting_structure": "a calculated one from the Open Quantum Materials Database"}, "values": {"plasma_frequency_eV": 0.54, "rms_fermi_velocity_1e5_m_per_s": 2.74, "resistivity_times_mean_free_path_1e-16_ohm_m2": 523, "lowest_plasma_frequency_eV": 0.01, "highest_plasma_frequency_eV": 0.66, "resistivity_times_mean_free_path_along_best_axis_1e-16_ohm_m2": 349, "resistivity_times_mean_free_path_along_worst_axis_1e-16_ohm_m2": null}, "ground_state": {"method": "r²SCAN", "program": "dft", "energy_above_hull_meV_per_atom": 47, "magnetic_order": "antiferromagnetic"}, "notes_on_the_results": {"notes": ["The plasma frequency is 0.66 eV in the ab plane and 0.01 along c, with a root mean square of 0.54. On their own k-mesh, these sums have 0.022 states per eV and atom at the Fermi level.", "The resistivity times λ is 349 × 10⁻¹⁶ Ω m² in the ab plane and over 100000 along c, with a harmonic mean of 523. A product of over 999 isn't given as a value, since it is only rough, and the k-mesh's noise can make it far too low.", "A plasma frequency under 0.2 eV may be mostly the k-mesh's noise.", "In this method it has few carriers, whose number rests on a slight overlap of the bands, so these figures are only rough."]}, "run_times": {"this_property": ["r²SCAN single point with band energies, 38 runs (12 atoms, 196 k-points, spin-polarised): from 8 s (bands at 57 k-points) to 48 s (bands at 775 k-points) on 16 vCPUs, summing to 17 min.", "BoltzTraP2, band interpolation and Boltzmann transport, 5 runs (12 atoms, 8 bands): from 3 s (57 irreducible k-points) to 27 s (1,881 irreducible k-points) on 4 vCPUs (AMD EPYC), summing to 44 s.", "BoltzTraP2, band interpolation and Boltzmann transport, 2 runs (12 atoms, 8 bands): 1.8 min (5,083 irreducible k-points) and 17 min (13,936 irreducible k-points) on 32 vCPUs (AMD EPYC).", "Together these used 15 vCPU-hours."]}}